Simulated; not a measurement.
{"formula": "MgZn3Se4", "space_group": "P-43m", "property": "a dopant's or impurity's charge states, levels and formation energy", "of": {"defect": "interstitial Pd"}, "series": ["Guests between the atoms in MgZn3Se4 (P-43m)", "Pd between the atoms in different crystals"], "results": {"r²SCAN": {"method": {"name": "r²SCAN supercell at one k-point, searched from several starting structures in PBEsol, corrected for its size, and set against HSE06's band edges, with the energies of the states that are stable or nearly so from a larger supercell of 96 atoms", "program": "VASP 6.6.1 for the supercells and the alignment of the band edges, and our DFT code for the host's permittivities, gap in HSE06 and competing phases, with our own scripts for the search, the relaxations and the size correction", "known_error": "As it's run here, against 10 measured levels of interstitials (all in Si or Ge), this method was 0.08 eV off on average, or 7% of the gap (18% at worst), where guessing mid-gap is 27% off. Any that it didn't find in the gap (2) count as at its edge. That passed our mark. As it's run here, against 33 measured levels of 4d and 5d metals on a site (21 in Si or Ge), this method was 0.18 eV off on average, or 14% of the gap (35% at worst), and mostly too high, where guessing mid-gap is 26% off. Any that it didn't find in the gap (5) count as at its edge. That passed our mark. The tests of the method as it's run here weren't blind: the calculation, and our rules for which values count, were refined after results on those cases had been seen, though nothing was fitted to them. Formation energies were checked only for 8 interstitial 3d metals in Si, and were 0.43 eV (16%) from measured ones on average, and mostly too low.", "formation_energies": "They are VASP's, all lowered by 0.05 eV, which is our DFT code's difference from it on single points at a charge of 0, each with its own elements. That is because VASP's PAW files here are lighter."}, "values": {"host_band_gap_in_HSE06_eV": 2.64, "stable_charges": [2, 1, 0], "transition_levels": [{"charges": "+2/+1", "above_valence_band_eV": 0.21, "below_conduction_band_eV": 2.42}, {"charges": "+1/0", "above_valence_band_eV": 0.83, "below_conduction_band_eV": 1.81}], "formation_energy_with_fermi_level_at_valence_band_top_eV": {"+3": 1.11, "+2": 0.51, "+1": 0.72, "0": 1.55, "-1": 5.02}, "formation_energy_with_fermi_level_in_mid_gap_eV": 1.55, "growth_for_these_energies": {"favours_the_defect": "most", "chemical_potentials_from_elements_at_0_K_eV": {"Pd": -0.17}, "in_equilibrium_with": ["the phases into which the crystal would decompose, in its place", "solid PdSe from the Materials Project", "solid Pd₂Zn from the Materials Project", "solid ZnSe from the Materials Project"]}, "unpaired_electrons": {"+2": null, "+1": 1, "0": 0}, "capture_of_a_carrier": {"charge_before": 1, "captures": "electron", "zero_phonon_line_eV": 1.81, "relaxation_energy_eV": 0.62, "mean_phonon_energy_meV": null, "huang_rhys_factor": null, "classical_barrier_to_nonradiative_capture_eV": null, "emission_peak_if_radiative_eV": 1.2, "emission_width_at_300_K_eV": null}}, "bader_charges": {"method": "Bader's partition of r²SCAN's density in our DFT code, on VASP's structures and spins, in units of e. They are usually much smaller than formal charges.", "by_the_cell's_charge": {"+2": {"guest": 0.24, "nearest_neighbours": [{"element": "Mg", "count": 1, "mean_charge": 1.65, "in_the_perfect_crystal": 1.64}, {"element": "Zn", "count": 3, "mean_charge": 0.85, "in_the_perfect_crystal": 0.84}, {"element": "Se", "count": 6, "mean_charge": -0.92, "in_the_perfect_crystal": -1.04}]}, "+1": {"guest": 0.07, "nearest_neighbours": [{"element": "Mg", "count": 1, "mean_charge": 1.65, "in_the_perfect_crystal": 1.64}, {"element": "Zn", "count": 3, "mean_charge": 0.84, "in_the_perfect_crystal": 0.84}, {"element": "Se", "count": 6, "mean_charge": -0.97, "in_the_perfect_crystal": -1.04}]}, "0": {"guest": -0.32, "nearest_neighbours": [{"element": "Mg", "count": 2, "mean_charge": 1.65, "in_the_perfect_crystal": 1.64}, {"element": "Zn", "count": 4, "mean_charge": 0.84, "in_the_perfect_crystal": 0.84}, {"element": "Se", "count": 4, "mean_charge": -0.99, "in_the_perfect_crystal": -1.04}]}}}, "second_code": {"method": "Our DFT code repeated the stable states in r²SCAN as single points on VASP's structures and spins, with its own PAW files and its own energies of the elements. It then searched each for a lower electronic state, with the spin free and the atoms held. The structures, the band edges, any change in a larger supercell and any hydrogen-like estimate are taken from the first calculation, so those aren't checked.", "levels_above_valence_band": {"(+2/+1)": {"VASP_eV": 0.21, "dft_eV": 0.21, "difference_as_percent_of_the_gap": -0.1}, "(+1/0)": {"VASP_eV": 0.83, "dft_eV": 0.83, "difference_as_percent_of_the_gap": 0.1}}, "formation_energy_from_the_elements_in_mid_gap": {"VASP_eV": 1.42, "dft_eV": 1.38, "difference_as_percent": -3.3}, "search_by_charge": {"+2": "It found no state more than 0.05 eV lower.", "+1": "It found no state more than 0.05 eV lower.", "0": "It found no state more than 0.05 eV lower."}}, "g0w0": {"method": "Our DFT code ran G₀W₀ from r²SCAN, without spin–orbit coupling, on the host's own cell, with a k-mesh of 3×3×3, and on the defect's closed shells, with the supercell's 48 sites and one k-point. A closed shell's quasiparticle gives the level with the atoms held, and our own code corrects that for the cell's size, taking its charge as a point. VASP's energy of the relaxation that follows is added where an electron leaves, and subtracted where one arrives. A level that takes several electrons at once is the mean of its steps. These levels weren't converged in the cell's size or checked against measurements, and a d or f level can depend strongly on the functional from which G₀W₀ starts.", "host's_gap_eV": 3.07, "levels": {"(+1/0)": {"r²SCAN's_level_as_percent_of_HSE06's_gap": 31, "G₀W₀'s_level_above_its_valence_band_eV": 1.02, "as_percent_of_its_gap": 33, "steps": [{"from_charge": 0, "to_charge": 1, "G₀W₀'s_level_with_the_atoms_held_eV": 0.45, "r²SCAN's_relaxation_energy_eV": 0.57}]}}}}, "HSE06": {"method": {"name": "HSE06 supercell at one k-point, with the atoms relaxed from where r²SCAN left them after a search in PBEsol, and corrected for its size, with r²SCAN's changes of energy in a larger supercell of 96 atoms", "program": "Our DFT code, after the semilocal runs in VASP 6.6.1, with our own scripts for the search, the relaxations and the size correction", "known_error": "As it's run here, against 9 measured levels of interstitials (all in Si or Ge), this method was 0.13 eV off on average, or 12% of the gap (28% at worst), where guessing mid-gap is 26% off. Any that it didn't find in the gap (2) count as at its edge. That missed our pass mark, since it lacked over a fifth of the levels. It gave no value for 1 more. As it's run here, against 33 measured levels of 4d and 5d metals on a site (21 in Si or Ge), this method was 0.12 eV off on average, or 10% of the gap (32% at worst), and mostly too high, where guessing mid-gap is 26% off. Any that it didn't find in the gap (6) count as at its edge. That passed our mark. The tests of the method as it's run here weren't blind: the calculation, and our rules for which values count, were refined after results on those cases had been seen, though nothing was fitted to them."}, "values": {"host_band_gap_eV": 2.64, "stable_charges": [2, 1, 0], "transition_levels": [{"charges": "+2/+1", "above_valence_band_eV": 0.05, "below_conduction_band_eV": 2.59}, {"charges": "+1/0", "above_valence_band_eV": 0.8, "below_conduction_band_eV": 1.84}], "capture_of_a_carrier": {"charge_before": 1, "captures": "electron", "zero_phonon_line_eV": 1.84, "relaxation_energy_eV": 0.71, "mean_phonon_energy_meV": null, "huang_rhys_factor": null, "classical_barrier_to_nonradiative_capture_eV": null, "emission_peak_if_radiative_eV": 1.13, "emission_width_at_300_K_eV": null}}}, "DD-RSH-CAM": {"method": {"name": "DD-RSH-CAM supercell at one k-point, with the atoms relaxed from where r²SCAN left them after a search in PBEsol, and corrected for its size, with r²SCAN's changes of energy in a larger supercell of 96 atoms", "program": "Our DFT code, after the semilocal runs in VASP 6.6.1, with our own scripts for the search, the relaxations and the size correction", "known_error": "As it's run here, against 9 measured levels of interstitials (all in Si or Ge), this method was 0.23 eV off on average, or 20% of the gap (54% at worst), and mostly too high, where guessing mid-gap is 26% off. Any that it didn't find in the gap (2) count as at its edge. That missed our pass mark, since it lacked over a fifth of the levels. It gave no value for 1 more. As it's run here, against 31 measured levels of 4d and 5d metals on a site (21 in Si or Ge), this method was 0.17 eV off on average, or 13% of the gap (32% at worst), and mostly too high, where guessing mid-gap is 25% off. Any that it didn't find in the gap (6) count as at its edge. That passed our mark. It gave no value for 2 more. The tests of the method as it's run here weren't blind: the calculation, and our rules for which values count, were refined after results on those cases had been seen, though nothing was fitted to them."}, "values": {"host_band_gap_eV": 3.37, "stable_charges": [2, 1, 0], "transition_levels": [{"charges": "+2/+1", "above_valence_band_eV": 0.3, "below_conduction_band_eV": 3.07}, {"charges": "+1/0", "above_valence_band_eV": 1.31, "below_conduction_band_eV": 2.06}], "capture_of_a_carrier": {"charge_before": 1, "captures": "electron", "zero_phonon_line_eV": 2.06, "relaxation_energy_eV": 0.7, "mean_phonon_energy_meV": null, "huang_rhys_factor": null, "classical_barrier_to_nonradiative_capture_eV": null, "emission_peak_if_radiative_eV": 1.37, "emission_width_at_300_K_eV": null}}}}, "agreement": "The functionals r²SCAN, HSE06 and DD-RSH-CAM agree that this defect can turn positive (a donor level), and that it is stable at a charge of +2, +1 and 0. A level counts here however deep it is, and needn't dope the crystal. Of the levels that can be compared, (+1/0) differs most: r²SCAN, HSE06 and DD-RSH-CAM put it 31%, 30% and 39% of the way up their gaps, and differ by 9% of the gap. These results aren't independent: the hybrids start from r²SCAN's structures and spins, or from each other's, and try no other charge, and r²SCAN takes HSE06's band edges.", "formation_energy_from_the_elements_in_mid_gap": {"about": "The guest comes from its element at 0 K, and any atom that it replaces returns to its own, so no compound limits their chemical potentials. The Fermi level is in the middle of HSE06's gap, and each method has its own lowest charge there. The elements have r²SCAN's structures and magnetic orders in each method, but for weak moments and moves worth under 0.05 eV, and any change that r²SCAN found in a larger supercell is added in each. Unless it's noted otherwise, the r²SCAN and rev-vdW-DF2 values are VASP's, shifted by our DFT code's difference from it on single points in r²SCAN. The HSE06 value comes from the same code and supercells as its levels, with no dispersion forces. The rev-vdW-DF2 value comes from single points in VASP on r²SCAN's structures and spins, at each charge within 0.5 eV of the lowest in r²SCAN. HSE06's and rev-vdW-DF2's formation energies haven't been checked against measurements. HSE06's value rests on elemental Pd, and a hybrid is poorly suited to a metal with partly filled d bands.", "r²SCAN": {"program": "VASP, shifted towards our DFT code", "charge": 0, "energy_eV": 1.38}, "HSE06": {"program": "our DFT code", "charge": 0, "energy_eV": 0.96, "by_charge_with_fermi_level_at_valence_band_top_eV": {"+2": 0.11, "+1": 0.16, "0": 0.96}}, "rev-vdW-DF2": {"program": "VASP, shifted towards our DFT code", "charge": 0, "energy_eV": 1.33}, "agreement": {"on_the_sign": "they agree", "spread_eV": 0.42, "spread_as_percent_of_the_mean_size": 34}}, "explaining_quantities": {"about": "These are for the first supercell, and the charges that came out stable, except those whose energy is only an estimate. Each functional relaxes from the last one's structure, and stops once it's predicted to gain under 8 meV more (16 in r²SCAN, after its first step), so distances may be a few hundredths of an Å off its own minimum, or still the last one's. One k-point can split bonds that should be equal, by as much as 6% for a soft centre in a narrow gap, and so a splitting of that size doesn't show a real distortion. A guest's move off its site may be false too. Orbitals are Kohn–Sham ones at the supercell's one k-point, which misses the band edges, and count from that functional's own valence-band top with no correction for the cell's charge, so they aren't transition levels. The nearest atoms needn't all be bonded.", "host_band_edges_on_r²SCAN's_structure_with_the_mean_potentials_aligned": {"r²SCAN": {"valence_band_top_eV": 0.0, "conduction_band_bottom_eV": 2.12}, "HSE06": {"valence_band_top_eV": -0.35, "conduction_band_bottom_eV": 2.29}}, "host_static_permittivity_in_r²SCAN_principal_values": [8.8, 8.8, 8.8], "r²SCAN": {"moments_and_shares": "within VASP's atomic spheres", "by_charge": {"+2": {"is_settled": false, "nearest_atoms_Å": {"Zn": [2.69, 2.71, 2.71], "Mg": [2.74], "Se": [2.78, 2.79, 2.8, 2.84, 2.84, 2.86]}, "largest_move_of_a_host_atom_Å": 0.24, "the_cell's_moment_μB": 2, "moment_on_the_guest_μB": 0.84, "highest_filled_orbital": {"eV": -0.32, "percent_on_the_guest": 24}, "lowest_empty_orbital": {"eV": 0.35, "percent_on_the_guest": 52}}, "+1": {"nearest_atoms_Å": {"Zn": [2.62, 2.63, 2.64], "Mg": [2.69], "Se": [2.76, 2.78, 2.79, 2.83, 2.99, 3.09]}, "largest_move_of_a_host_atom_Å": 0.23, "the_cell's_moment_μB": 1, "moment_on_the_guest_μB": 0.53, "highest_filled_orbital": {"eV": 0.28, "percent_on_the_guest": 57}, "lowest_empty_orbital": {"eV": 0.86, "percent_on_the_guest": 62}}, "0": {"no_atom_moved_in_this_functional": true, "nearest_atoms_Å": {"Se": [2.63, 2.64, 2.65, 2.65], "Zn": [2.78, 2.79, 2.82, 2.84], "Mg": [2.85, 2.85]}, "largest_move_of_a_host_atom_Å": 0.17, "the_cell's_moment_μB": 0, "highest_filled_orbital": {"eV": 0.43, "percent_on_the_guest": 60}, "lowest_empty_orbital": {"eV": 3.19, "percent_on_the_guest": 17}}}}, "HSE06": {"moments_and_shares": "Hirshfeld's and Voronoi's, in our DFT code", "by_charge": {"+2": {"nearest_atoms_Å": {"Zn": [2.71, 2.74, 2.74], "Se": [2.75, 2.76, 2.77, 2.8, 2.81, 2.82], "Mg": [2.76]}, "largest_move_of_a_host_atom_Å": 0.26, "the_cell's_moment_μB": 2, "moment_on_the_guest_μB": 0.88, "highest_filled_orbital": {"eV": -0.39, "percent_on_the_guest": 12}, "lowest_empty_orbital": {"eV": 0.99, "percent_on_the_guest": 42}}, "+1": {"nearest_atoms_Å": {"Zn": [2.65, 2.65, 2.67], "Mg": [2.71], "Se": [2.73, 2.75, 2.77, 2.8, 2.97, 3.06]}, "largest_move_of_a_host_atom_Å": 0.24, "the_cell's_moment_μB": 1, "moment_on_the_guest_μB": 0.57, "highest_filled_orbital": {"eV": 0.08, "percent_on_the_guest": 33}, "lowest_empty_orbital": {"eV": 1.73, "percent_on_the_guest": 53}}, "0": {"nearest_atoms_Å": {"Se": [2.64, 2.64, 2.65, 2.66], "Zn": [2.79, 2.8, 2.84, 2.85], "Mg": [2.85, 2.85]}, "largest_move_of_a_host_atom_Å": 0.17, "the_cell's_moment_μB": 0, "highest_filled_orbital": {"eV": 0.29, "percent_on_the_guest": 40}, "lowest_empty_orbital": {"eV": 3.81, "percent_on_the_guest": 12}}}}, "DD-RSH-CAM": {"moments_and_shares": "Hirshfeld's and Voronoi's, in our DFT code", "by_charge": {"+2": {"nearest_atoms_Å": {"Zn": [2.74, 2.76, 2.76], "Se": [2.75, 2.76, 2.77, 2.79, 2.8, 2.81], "Mg": [2.77]}, "largest_move_of_a_host_atom_Å": 0.28, "the_cell's_moment_μB": 2, "moment_on_the_guest_μB": 1.02, "highest_filled_orbital": {"eV": -0.47, "percent_on_the_guest": 4}, "lowest_empty_orbital": {"eV": 1.81, "percent_on_the_guest": 47}}, "+1": {"nearest_atoms_Å": {"Zn": [2.66, 2.67, 2.68], "Mg": [2.71], "Se": [2.74, 2.76, 2.77, 2.79, 2.98, 3.04]}, "largest_move_of_a_host_atom_Å": 0.25, "the_cell's_moment_μB": 1, "moment_on_the_guest_μB": 0.67, "highest_filled_orbital": {"eV": -0.06, "percent_on_the_guest": 24}, "lowest_empty_orbital": {"eV": 2.88, "percent_on_the_guest": 59}}, "0": {"nearest_atoms_Å": {"Se": [2.63, 2.64, 2.65, 2.65], "Zn": [2.8, 2.81, 2.85, 2.85], "Mg": [2.85, 2.85]}, "largest_move_of_a_host_atom_Å": 0.16, "the_cell's_moment_μB": 0, "highest_filled_orbital": {"eV": 0.21, "percent_on_the_guest": 35}, "lowest_empty_orbital": {"eV": 4.54, "percent_on_the_guest": 12}}}}}, "structure": {"host": {"relaxed_in": "r²SCAN", "relaxed_by": "our DFT code", "cell": {"a": 5.738}, "sites": [["Mg", "1a", 0, 0, 0], ["Zn", "3c", 0, 0.5, 0.5], ["Se", "4e", 0.2562, 0.2562, 0.2562]], "starting_structure": "an ordered model of a disordered alloy, made by putting other elements into a structure from the Materials Project or the Crystallography Open Database and relaxing it with the learned potential PET-OMat"}, "defect_in_r²SCAN": {"supercell_vectors_Å": [[-5.738, -5.738, 5.738], [-5.738, 5.738, 5.738], [-5.738, 0.0, -11.475]], "the_16_nearest_atoms_from_the_guest_by_charge_Å": {"+2, not settled": [["Zn", -1.53, -1.58, 1.54], ["Zn", 1.59, 1.54, 1.56], ["Zn", -1.57, 1.55, -1.57], ["Mg", 1.57, -1.59, -1.59], ["Se", -0.02, 2.78, 0.03], ["Se", -2.79, 0.01, 0.02], ["Se", 0.0, 0.0, 2.8], ["Se", 2.84, 0.0, 0.02], ["Se", -0.05, 0.0, -2.84], ["Se", -0.02, -2.86, 0.02], ["Se", -2.74, 2.74, 2.74], ["Zn", 1.44, 1.4, -4.31], ["Zn", -1.44, 4.31, 1.42], ["Zn", -1.42, 1.42, 4.32], ["Zn", -4.32, 1.42, 1.43], ["Zn", 4.32, 1.42, -1.44]], "+1": [["Zn", -1.58, -1.48, 1.47], ["Zn", -1.62, 1.48, -1.45], ["Zn", 1.68, 1.45, 1.43], ["Mg", 1.65, -1.5, -1.51], ["Se", 0.04, 0.02, 2.76], ["Se", 0.01, 2.78, 0.02], ["Se", -0.04, 0.01, -2.79], ["Se", 0.01, -2.83, 0.02], ["Se", -2.99, 0.02, 0.05], ["Se", 3.09, 0.0, -0.01], ["Zn", 1.44, 1.41, -4.24], ["Zn", -1.38, 1.42, 4.26], ["Zn", -1.38, 4.29, 1.42], ["Zn", -1.46, -1.46, -4.26], ["Zn", -1.46, -4.28, -1.41], ["Mg", 1.53, -1.45, 4.26]], "0": [["Se", 1.51, -1.53, 1.52], ["Se", -1.49, 1.56, 1.52], ["Se", -1.5, -1.52, -1.56], ["Se", 1.48, 1.55, -1.56], ["Zn", 0.03, 0.03, 2.78], ["Zn", 0.0, -2.79, -0.02], ["Zn", -0.01, 2.82, -0.02], ["Zn", -0.02, 0.03, -2.84], ["Mg", 2.85, 0.04, -0.01], ["Mg", -2.85, 0.04, -0.03], ["Se", -1.38, -1.42, 4.23], ["Se", -1.37, -4.25, 1.42], ["Se", 1.4, 1.49, 4.23], ["Se", 1.37, -4.25, -1.47], ["Se", 1.4, 4.26, 1.43], ["Se", 1.38, -1.42, -4.28]]}}}, "notes": {"on all the methods": ["Charges from +4 to −2 were calculated, in a supercell of 48 atoms whose images lie 9.9 Å apart. There, at one mean-value k-point, away from Γ, VASP relaxed 117 defect structures with PBEsol, and then, with r²SCAN, the best at each charge that the defect held. A relaxation stops, often at its first step in the second functional, once it is predicted to gain under 4 meV more in the first or 8 meV in the second (16 after its first step), and that gain is counted. One that runs out of steps may have up to 50 meV left. The size correction (after Kumagai and Oba) uses a static permittivity of 8.8. Of the structures in PBEsol, 72 began from random places, at charges of +2, +1 and 0. An earlier best structure at each such charge was also relaxed further in PBEsol, towards a tolerance of 0.2 meV. Where PBEsol left other forms near the best there, the lowest few were relaxed in r²SCAN too. Last, five in PBEsol began from the best structure of a nearby charge. That stage found no clearly lower state that is counted. Since the first supercell's size can decide between close structures, two more of them, at a charge of 0, were relaxed in r²SCAN in a larger one too. No clearly lower state came of that.", "Only its likeliest places and some random ones were calculated, so a lower one may have been missed.", "A guest that takes a host atom's site, and leaves that atom between the others, can count as this defect too, but the search often misses such forms. The values aren't compared with those of the two as separate defects, which may cost less.", "Only the nearest neighbours are listed, so longer bonds may be left out.", "Every value leaves out spin–orbit coupling, which in r²SCAN narrows the host's gap by 0.12 eV (6%).", "The host was relaxed with its symmetry kept. On a coarser k-mesh that both codes took, VASP's gap with the supercell's PAW files differs from our DFT code's in HSE06 by −0.017 eV (−0.7%), and in DD-RSH-CAM by −0.040 eV (−1.2%).", "DD-RSH-CAM's share of exact exchange comes from the electronic permittivity in r²SCAN, and wasn't made self-consistent. Fitted to the screening in the random-phase approximation on r²SCAN's bands, its inverse range is 1.21 Å⁻¹.", "The search can still miss a lower structure. In 91 settled defects of a random sample, twelve further random starting structures at each charge that they held lowered the least energy at some Fermi level by over 0.1 eV in 11, in r²SCAN's first supercell. The median of those falls was 0.4 eV (17% of the gap), and the largest 1.9 eV. Counting unstable charges too, 27 of 424 states fell by over 0.1 eV. This record's search had one more round than was tested there, and how often that still misses a structure wasn't measured.", "To scale any error here, 0.1 eV is 3.8% of this crystal's gap in HSE06. The tests and other runs of ours that the methods' notes cite mostly used earlier builds of the programs."], "on r²SCAN": ["Aligned by the mean electrostatic potential, HSE06's valence-band top lies 0.35 eV below r²SCAN's, and its conduction-band bottom 0.17 eV above r²SCAN's, whose gap is 2.12 eV with the supercell's settings. Unless it is said below, a deep level stays put while those edges move, so its depth changes by that edge's shift.", "With r²SCAN, VASP also relaxed the states that are stable or nearly so in a larger supercell, of 96 atoms whose images lie 14.1 Å apart, and corrected them likewise. That changed their energies by −0.03 eV at +2, +0.01 eV at +1 and +0.01 eV at 0. The results include those changes, while the structures and the relaxation that follows a capture are the first cell's. Any other charge takes the change of the nearest one that was repeated. Counting from the valence-band top, the first cell alone gave (+2/+1) at 0.18 eV; (+1/0) at 0.83 eV.", "At a charge of +2, with two unpaired electrons and 51% of the atoms' spin on one Pd, it has 3 Zn at 2.70 Å, 1 Mg at 2.74 Å and 6 Se at 2.78 to 2.86 Å. At a charge of +1, with one unpaired electron and 61% of the atoms' spin on one Pd, it has 3 Zn at 2.63 Å, 1 Mg at 2.69 Å and 6 Se at 2.76 to 3.09 Å. At a charge of 0, it has 4 Se at 2.64 Å, 4 Zn at 2.78 to 2.84 Å and 2 Mg at 2.85 Å.", "These energies put the crystal 14 meV per atom above its competing phases of other formulas, which is within the functional's error, so it is taken as level with them, which narrows the chemical potentials' range or fixes them. From its element at 0 K, whatever else that would form, it costs 0.17 eV less.", "At a charge of +1 the defect can capture an electron from the conduction-band bottom, which frees 1.81 eV. The atoms then rearrange, by 25.7 amu^½ Å in mass-weighted distance, and give 0.62 eV to phonons, so the emission peaks at 1.20 eV. Of that relaxation, 0.10 eV is the correction for the cell's size, mostly for the ions' polarisation beyond it. The motion and its forces are only those within the cell. An atom moves by 1.5 Å or more, even to the nearest copy of the final structure. Any error in HSE06's gap passes into these energies. So this capture's relaxation probably includes a step from one well to another, which one pair of parabolas doesn't describe, and no phonon energy, Huang–Rhys factor, barrier or width is given. This isn't the light of a transition within Pd's own d or f shells, which wasn't calculated. In our tests of an earlier version of this method in GaN, emission peaks were 0.15 to 0.9 eV too low, or 4 to 26% of its gap.", "Where Pd has a partly filled d or f shell, its levels are less sure, since r²SCAN misplaces such a shell. The spin isn't settled, since in the first supercell, with no unpaired electrons the charge of +2 lies only about 0.11 eV higher than with two. That near the valence-band top, and at so high a charge, (+2/+1) may not lie in the gap at all, given the error of the correction for the cell's size.", "With the Fermi level at the valence-band top, the formation energy is 2.06 eV at a charge of +4 and 8.60 eV at −2. By these runs those charges are never stable, and in a larger cell the defect may not keep them.", "At a charge of +3, where it isn't stable, the last carriers may be the band's own, which only so small a cell holds near the defect. The size correction reaches 2.1 eV in the first supercell, so the energy at a charge of +3 is less sure. The level (+2/+1) lies inside r²SCAN's own valence band, and would leave the gap if it moved with that edge to HSE06's. HSE06 often makes so wide a gap too narrow, by a few tenths of an eV or, in the widest, by over 2 eV, so levels may lie further from one edge or both than is given, and one just inside the true gap may be missed. The edges' error also passes into the formation energies of charged states, and of those with a shallow or localised carrier.", "The chemical potentials rest on energies at 0 K in r²SCAN, by our DFT code, of the elements, the host and any competing phases, each relaxed within its symmetry and searched for lower magnetic states in small cells. Those phases were picked from lists of known and predicted crystals by earlier calculations and learned potentials' estimates, so one may have been missed. Unmeasured cells that seem to be only the host with a little of the guest weren't counted."], "on HSE06": ["Our DFT code then relaxed the perfect cell and eight of the defect's structures in HSE06, on the same lattice. The perfect cell's atoms hardly moved. The valence-band top and the gap of 2.64 eV are HSE06's by our DFT code for the crystal's own cell, whose atoms were relaxed likewise, but on a k-mesh and with its symmetry kept. That hardly changed the gap.", "At each structure's end our DFT code searched for a lower electronic state, with the net spin free. The atoms were held in that search, so it can miss a state that is lower only once they have moved. For the states that count it found none more than 0.03 eV lower.", "With r²SCAN, VASP also relaxed the states that are stable or nearly so in a larger supercell, of 96 atoms whose images lie 14.1 Å apart, and corrected them likewise. That changed their energies by −0.03 eV at +2, +0.01 eV at +1 and +0.01 eV at 0. HSE06 wasn't run in that cell, and its energies at those charges are given the same changes. Any other charge takes the change of the nearest one that was repeated.", "As the Fermi level rises through the gap, the defect's charge goes from +2 to +1, then 0. (+2/+1) lies 0.05 eV above the valence-band top and 2.59 eV below the conduction-band bottom. (+1/0) lies 0.80 eV above the valence-band top and 1.84 eV below the conduction-band bottom. No negative state was found to be stable in the gap.", "Counting from the valence-band top, the study from r²SCAN's energies, in the same gap, has (+2/+1) at 0.21 eV; (+1/0) at 0.83 eV.", "At a charge of +2, with two unpaired electrons and 44% of the atoms' spin on one Pd, it has 3 Zn at 2.73 Å, 6 Se at 2.75 to 2.82 Å and 1 Mg at 2.76 Å. At a charge of +1, with one unpaired electron and 56% of the atoms' spin on one Pd, it has 3 Zn at 2.66 Å, 1 Mg at 2.71 Å and 6 Se at 2.73 to 3.06 Å. At a charge of 0, it has 4 Se at 2.65 Å, 4 Zn at 2.79 to 2.85 Å and 2 Mg at 2.85 Å.", "The defect's own relaxation in HSE06 gained 0.08 eV at +4, 0.04 eV at +3, 0.02 eV at +2, 0.01 eV at +1, 0.00 eV at 0, 0.01 eV at −1 and 0.01 eV at −2.", "At a charge of +1 the defect can capture an electron from the conduction-band bottom, which frees 1.84 eV. The atoms then rearrange, by 25.8 amu^½ Å in mass-weighted distance, and give 0.71 eV to phonons, so the emission peaks at 1.13 eV. Of that relaxation, 0.11 eV is the correction for the cell's size, mostly for the ions' polarisation beyond it. The motion and its forces are only those within the cell. An atom moves by 1.5 Å or more, even to the nearest copy of the final structure. Any error in HSE06's gap passes into these energies. So this capture's relaxation probably includes a step from one well to another, which one pair of parabolas doesn't describe, and no phonon energy, Huang–Rhys factor, barrier or width is given. This isn't the light of a transition within Pd's own d or f shells, which wasn't calculated. This hybrid's light, as it's calculated here, wasn't checked against measurement.", "Where Pd has a partly filled d or f shell, its levels are less sure, since its starting structures and spins come from semilocal functionals, and a hybrid too can misplace such a shell. That near the valence-band top, and at so high a charge, (+2/+1) may not lie in the gap at all, given the error of the correction for the cell's size.", "HSE06 often makes so wide a gap too narrow, by a few tenths of an eV or, in the widest, by over 2 eV, so levels may lie further from one edge or both than is given, and one just inside the true gap may be missed."], "on DD-RSH-CAM": ["Our DFT code then relaxed the perfect cell and eight of the defect's structures in DD-RSH-CAM, on the same lattice. The perfect cell's atoms moved by up to 0.02 Å, which gained 0.03 eV, and the defect's structures were given the same moves beforehand. The valence-band top and the gap of 3.37 eV are DD-RSH-CAM's by our DFT code for the crystal's own cell, whose atoms were relaxed likewise, but on a k-mesh and with its symmetry kept. That widened the gap by 0.01 eV. DD-RSH-CAM's share of exact exchange falls from 100% at short range to 17% at long range, which is the inverse of the crystal's electronic permittivity, and is half way between at 0.4 Å.", "At each structure's end our DFT code searched for a lower electronic state, with the net spin free. The atoms were held in that search, so it can miss a state that is lower only once they have moved. For the states that count it found none more than 0.03 eV lower.", "With r²SCAN, VASP also relaxed the states that are stable or nearly so in a larger supercell, of 96 atoms whose images lie 14.1 Å apart, and corrected them likewise. That changed their energies by −0.03 eV at +2, +0.01 eV at +1 and +0.01 eV at 0. DD-RSH-CAM wasn't run in that cell, and its energies at those charges are given the same changes. Any other charge takes the change of the nearest one that was repeated.", "As the Fermi level rises through the gap, the defect's charge goes from +2 to +1, then 0. (+2/+1) lies 0.30 eV above the valence-band top and 3.07 eV below the conduction-band bottom. (+1/0) lies 1.31 eV above the valence-band top and 2.06 eV below the conduction-band bottom. No negative state was found to be stable in the gap.", "Counting from the valence-band top, the study from r²SCAN's energies, in HSE06's gap of 2.6 eV, has (+2/+1) at 0.21 eV; (+1/0) at 0.83 eV. That puts (+2/+1) 2.42 eV and (+1/0) 1.81 eV below HSE06's conduction-band bottom.", "At a charge of +2, with two unpaired electrons and 51% of the atoms' spin on one Pd, it has 3 Zn at 2.74 to 2.76 Å, 6 Se at 2.75 to 2.81 Å and 1 Mg at 2.77 Å. At a charge of +1, with one unpaired electron and 65% of the atoms' spin on one Pd, it has 3 Zn at 2.67 Å, 1 Mg at 2.71 Å and 6 Se at 2.74 to 3.04 Å. At a charge of 0, it has 4 Se at 2.64 Å, 4 Zn at 2.80 to 2.85 Å and 2 Mg at 2.85 Å.", "The defect's own relaxation in DD-RSH-CAM gained 0.15 eV at +4, 0.08 eV at +3, 0.05 eV at +2, 0.03 eV at +1, 0.01 eV at 0, 0.01 eV at −1 and 0.01 eV at −2.", "At a charge of +1 the defect can capture an electron from the conduction-band bottom, which frees 2.06 eV. The atoms then rearrange, by 25.8 amu^½ Å in mass-weighted distance, and give 0.70 eV to phonons, so the emission peaks at 1.37 eV. Of that relaxation, 0.11 eV is the correction for the cell's size, mostly for the ions' polarisation beyond it. The motion and its forces are only those within the cell. An atom moves by 1.5 Å or more, even to the nearest copy of the final structure. Any error in DD-RSH-CAM's gap passes into these energies. So this capture's relaxation probably includes a step from one well to another, which one pair of parabolas doesn't describe, and no phonon energy, Huang–Rhys factor, barrier or width is given. This isn't the light of a transition within Pd's own d or f shells, which wasn't calculated. This hybrid's light, as it's calculated here, wasn't checked against measurement.", "Where Pd has a partly filled d or f shell, its levels are less sure, since its starting structures and spins come from semilocal functionals, and a hybrid too can misplace such a shell."]}, "run_times": ["HSE06 single point, with a search for lower states, in our DFT code, 2 runs (48 to 49 atoms): 215 to 452 s each on 8 vCPUs (Intel Xeon).", "HSE06 relaxation, with a search for lower states, in our DFT code, 10 runs (48 to 49 atoms): 89 to 1,668 s each on 8 vCPUs (AMD EPYC, Intel Xeon).", "HSE06 band edges of the host in our DFT code, 2 runs (8 atoms): 18 to 49 s each on 16 vCPUs (Intel Xeon).", "HSE06 relaxation of the host's own cell in our DFT code (8 atoms): 14 s on 8 vCPUs (AMD EPYC).", "DD-RSH-CAM single point, with a search for lower states, in our DFT code, 2 runs (48 to 49 atoms): 243 to 459 s each on 8 vCPUs (Intel Xeon).", "DD-RSH-CAM relaxation, with a search for lower states, in our DFT code, 10 runs (48 to 49 atoms): 230 to 891 s each on 8 vCPUs (AMD EPYC, Intel Xeon).", "DD-RSH-CAM band edges of the host in our DFT code, 2 runs (8 atoms): 22 to 24 s each on 16 vCPUs (Intel Xeon).", "DD-RSH-CAM relaxation of the host's own cell in our DFT code (8 atoms): 32 s on 8 vCPUs (Intel Xeon).", "HSE06 single point of a reference in our DFT code (1 atoms): 12 s on 8 vCPUs (AMD EPYC).", "r²SCAN single point, with a search for lower states, in our DFT code, 4 runs (48 to 49 atoms): 40 to 285 s each on 8 vCPUs (AMD EPYC, Intel Xeon).", "r²SCAN single point of a reference in our DFT code (1 atoms): 8 s on 8 vCPUs (Intel Xeon).", "G₀W₀ of the host in our DFT code (8 atoms): 21 s on 16 vCPUs (Intel Xeon).", "G₀W₀ of a doped supercell in our DFT code (49 atoms): 263 s on 16 vCPUs (AMD EPYC)."]}